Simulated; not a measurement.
{"formula": "NbV2C2", "space_group": "R-3m", "property": "optical response and colour of a metal", "method": {"name": "r²SCAN", "program": "dft", "known_error": "In our tests on 21 metals, its reflectance near 633 nm missed the measured one by 4 percentage points in the median, but by 19 to 28 in copper, TiN and AuAl₂, and in an earlier test by 38 in VN."}, "notes": ["The spectrum is that of independent particles, without local fields or spin–orbit coupling. The free electrons' damping isn't calculated, but taken as 0.1 eV. The transitions between bands are smeared by 0.1 eV, and their lifetimes, which would smooth peaks and dips, are left out.", "A reflectance is a flat surface's at normal incidence, and the colour is that of its mirror reflection in daylight. They and ε are means over polarisations. The film is free-standing and has that mean ε, and the sunlight is AM1.5G. The sphere is far smaller than the wavelength, and a value for a range is a mean over photon energy.", "The lowest plasmon is taken as the first energy at which ε₁ rises through zero with an ε₂ under 2, or under 5 if that zero is sharp. The strongest peak of energy loss can lie far higher. Over 8 eV ε₁ often grazes zero, so the plasmon can be many eV wide, and another zero could have counted. Its energy hasn't been tested against measurement."], "structure": {"cell": {"a": 3.022, "c": 21.097}, "sites": [["Nb", "3a", 0, 0, 0], ["V", "6c", 0, 0, 0.2196], ["C", "6c", 0, 0, 0.3995]], "relaxed_in": "r²SCAN", "starting_structure": "a calculated one from the Alexandria database"}, "values": {"unscreened_plasma_energy_of_free_electrons_eV": 4.76, "least_unscreened_plasma_energy_over_polarisations_eV": 4.7, "polarisation_of_plasmon_and_onset": "none, as they are those of the mean ε", "lowest_plasmon_eV": 23.21, "interband_onset_eV": null, "reflectance_percent": {"450 nm": 53, "550 nm": 54, "633 nm": 56, "650 nm": 56}, "permittivity_at_633_nm": {"ε1": 1.5, "ε2": 24}, "interband_ε2": {"0.5 eV": 57, "0.75 eV": 34, "1 eV": 28, "1.25 eV": 32, "1.5 eV": 28, "2 eV": 24, "3 eV": 16, "5 eV": 11}, "colour_CIELAB": {"L*": 79, "a*": 2, "b*": 2, "C*": 3}, "sunlight_absorbed_by_an_opaque_piece_percent": 42, "daylight_through_a_10_nm_film_percent": 21, "width_of_hyperbolic_range_eV": 0.0, "absorption_of_a_small_sphere_in_water_um2_per_um3": {"400 to 700 nm": 13, "700 to 1350 nm": 4.8}, "mean_interband_ε2_from_800_to_2500_nm": 33}, "ground_state": {"method": "r²SCAN", "program": "dft", "energy_above_hull_meV_per_atom": 63, "magnetic_order": "none"}, "notes_on_the_results": {"notes": ["The free electrons' plasma energy is 4.76 eV (4.7 across c and 4.9 along c). The mean ε₁ first rises through zero at 1.02 eV, but with an ε₂ of 30 that is too damped to count as a plasmon. The lowest zero that is sharp, or has little loss, is the plasmon at 23.21 eV.", "The mean ε₂ of the transitions between bands is already over 1 at 0.3 eV, the lowest energy that is looked at, so no onset is given. A clear window, in which it stays under 1 just above the plasmon, is looked for only where the plasmon lies under 5 eV.", "At 633 nm, by axis, ε is 2.4 + 26i across c and −0.21 + 21i along c.", "The absorption of a small sphere of it in water has no strong, clear peak between 0.5 and 5 eV, but rises to 46 μm² per μm³ by 5 eV. The sphere's plasmon needs ε₁ near −3.5 and a small ε₂.", "From 2.88 eV to 3.24 eV, ε₁ is negative for one polarisation and positive for another, and that is the widest of several such stretches. But to count as hyperbolic it has to be larger in size than ε₂ in both, and no such range is 0.05 eV wide. Within that stretch it comes nearest at 3.15 eV, where ε is 1.4 + 17i across c and −1.3 + 15i along c."]}, "run_times": {"this_property": ["r²SCAN single point with independent-particle optics (5 atoms, 1,058 k-points, 34 empty bands): 34 min on 4 vCPUs (AMD EPYC)."]}}